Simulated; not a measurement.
{"formula": "CsTaB2O6", "space_group": "Pmn2_1", "property": "second-order optical susceptibility", "method": {"name": "r²SCAN perturbation theory to third order, for the electrons at low frequency with the ions held", "program": "The DFT code, with our own scripts for the figures over directions", "known_error": "In our tests on 17 crystals with gaps over 1.5 eV in r²SCAN, a main entry was typically 15% from the one measured with infrared light and at worst 3 times it, in NaNO₂, and small entries were far rougher."}, "notes": ["The response has local fields but no excitons, and keeps r²SCAN's own gap, which is about 4.0 eV on its k-mesh, though a mesh can miss the band edges.", "d is half of χ⁽²⁾, in Voigt's notation with x, y and z along a, b and c. Symmetry, and Kleinman's at low frequency, gives the entries that aren't listed, and all change sign in the inverted crystal.", "A powder's d is Kurtz and Perry's root mean square over orientations, which ignores phase matching. The largest d is a size, without its sign.", "Miller's ratio is the powder's d over the cube of the mean linear susceptibility.", "The values leave out spin–orbit coupling.", "The remaining notes are on the crystal's structure and ground state.", "In a wide-gap oxide of Ti, V, Nb, Ta, Mo or W, the gap in r²SCAN is typically 0 to 15% below the measured edge of absorption, by our tests."], "values": {"powder_d_pm_per_V": 0.31, "largest_d_with_pump_and_harmonic_polarised_alike_pm_per_V": 0.63, "light_polarised_for_that_d": "along c", "d_pm_per_V": {"d33": 0.63, "d31": 0.2, "d32": -0.18}, "refractive_indices_for_light_polarised": {"along a": 1.778, "along b": 1.797, "along c": 1.8}, "miller_ratio_pm_per_V": 0.029}, "structure": {"cell": {"a": 7.606, "b": 3.91, "c": 9.834}, "sites": [["Cs", "2a", 0, -0.0164, 0], ["Ta", "2a", 0, 0.5592, 0.3852], ["B", "4b", 0.1626, 0.4938, 0.6741], ["O", "2a", 0, 0.0382, 0.3827], ["O", "2a", 0, 0.4806, 0.7402], ["O", "4b", 0.1756, 0.5334, 0.5378], ["O", "4b", 0.1914, 0.5368, 0.2517]], "relaxed_in": "r²SCAN", "starting_structure": "a measured one from the Crystallography Open Database"}, "ground_state": {"method": "r²SCAN", "program": "dft", "energy_above_hull_meV_per_atom": 0, "magnetic_order": "none"}, "run_times": {"this_property": ["r²SCAN DFPT Raman tensors and χ⁽²⁾ with their ground state (20 atoms, 16 k-points, 96-point k-mesh for the density and further k-points of its own for the field's response): 77 s on 16 vCPUs (AMD EPYC)."]}}